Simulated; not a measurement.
{"formula": "TiMnAs", "space_group": "P-62m", "property": "magnetic ground state among collinear orders", "method": {"name": "r²SCAN", "program": "dft", "known_error": "On metals of V to Ni other than oxides and halides in our tests, it told rightly whether a magnet has a net moment or is an antiferromagnet in 82 of 96, made strong magnets' net moments 14% too large on average, and gave moments to 13 of 22 that have no magnetic order. Its competing phases and elements may have used any of our builds. Put on one zero, their energies agreed within 0.13 meV per atom in nine of ten, but about one magnetic run in fifty ended in another state."}, "notes": ["The moments are spins alone, and a site's is that within a sphere whose radius is about 0.4 of its atom's shortest bond.", "Moments that are too large can reverse the polarisation's sign, as they do in iron.", "In our tests r²SCAN made most magnetic metals' net moments too large, a few by over half. A weak moment can be several times too large, and even a large one may not be real.", "r²SCAN's large moments on Mn made several metals' volumes over 5% too large in our tests."], "caution": "Some of these results are doubtful; see the notes after them.", "structure": {"cell": {"a": 6.561, "c": 3.543}, "sites": [["Ti", "3f", 0.4104, 0, 0], ["Mn", "3g", 0.7452, 0, 0.5], ["As", "1a", 0, 0, 0], ["As", "2d", "1/3", "2/3", 0.5]], "relaxed_in": "r²SCAN", "starting_structure": "a calculated one from the Materials Project"}, "values": {"magnetic_order": "ferrimagnetic", "kind_of_order_is_decided_in_this_method": false, "net_moment_μB_per_formula_unit": 0.74, "magnetisation_T": 0.2, "site_moments_μB": {"Ti": [-0.07, -0.33], "Mn": [3.03, -3.0]}, "spin_polarisation_at_fermi_level_percent": -7, "list_of_orders": [{"order": "spins opposed in 2/3 of the Mn–Mn pairs at 2.85 Å, none at 3.66 Å and 1/3 at 4.29 Å", "energy_meV_per_magnetic_atom": -13.4}, {"order": "the ground state's order (spins opposed in 2/3 of the Mn–Mn pairs at 2.85 Å, none at 3.66 Å and 2/3 at 4.29 Å)", "energy_meV_per_magnetic_atom": -0.1}, {"order": "parallel spins on Mn with Ti opposed", "energy_meV_per_magnetic_atom": 0}, {"order": "spins opposed in none of the Mn–Mn pairs at 2.85 Å, none at 3.66 Å and 2/3 at 4.29 Å", "energy_meV_per_magnetic_atom": 2.3}]}, "ground_state": {"method": "r²SCAN", "program": "dft", "energy_above_hull_meV_per_atom": 25}, "notes_on_the_results": {"notes": ["By their coarse meshes of k-points, the list's energies can be several meV off.", "The polarisation is averaged over about 0.1 eV, and is negative since it favours the minority spin.", "The crystal lies 25 meV per atom above another structure of this formula, one built by analogy with a form of TiNiAs, in space group Pnma.", "The magnetic order is undecided, since the lowest states are too close to rank with confidence. One of them has opposed spins and no net moment, and the values are for another. Spins are opposed in 2/3 of the Mn–Mn pairs at 2.90 Å and in none at 3.54 Å.", "This is the lowest state found from nine collinear starts. The list's distances and energies, per Mn, are from rougher runs with fewer k-points, on the structure relaxed from parallel spins. With the two compared states relaxed and with the full k-points, this state lies 32 meV per Mn below the state whose large Mn spins are parallel. The order that is lowest in the list ends 1.7 meV per Mn above this one. The list leaves out further states, from +48 up.", "In its magnetic order, a distortion strains the crystal by up to 0.3% and shifts atoms by up to 0.03 Å, which is averaged out in the structure that is given."]}}